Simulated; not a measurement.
{"formula": "Na3Li2NpO6", "space_group": "C2/m", "property": "electric field gradients and quadrupole couplings", "method": {"name": "r²SCAN", "program": "dft", "known_error": "In our tests on 74 crystals, 83 quadrupole couplings of various elements lay typically 10% from the measured ones, and within 25% four times in five, though small ones can be far off."}, "notes": ["The gradients are for atoms at rest. Vzz is the tensor's principal value of largest size. A coupling is the size of eQVzz/h, for the isotope's tabulated quadrupole moment Q (Stone, IAEA, INDC(NDS)-0833, 2021). A site's number counts its element's sites in the structure's order. The gradients are calculated with harder PAW data than usual, which can change the gradients at elements other than Np by about a tenth.", "Spin–orbit coupling is left out, which can move the gradients at and beside Np. In our tests it moved some heavy elements' by next to nothing, and Bi's in Bi₂Se₃ by over half.", "The remaining notes are on the crystal's structure and ground state.", "Where empty 5f levels set the gap, that in r²SCAN can be far narrower than a hybrid functional's, and we haven't tested it against measurement.", "With spin–orbit coupling a gap in r²SCAN is usually too narrow, so it needn't be nearer the real one than the gap without."], "caution": "Some of these results are doubtful; see the notes after them.", "values": {"sites": {"Na1": {"Vzz_1e21_V_per_m2": -1.33, "asymmetry": 0.62, "isotope": "23Na", "quadrupole_coupling_size_MHz": 3.36, "highest_NQR_line_MHz": 1.78}, "Na2": {"Vzz_1e21_V_per_m2": -1.09, "asymmetry": 0.11, "isotope": "23Na", "quadrupole_coupling_size_MHz": 2.75, "highest_NQR_line_MHz": 1.38}, "Li": {"Vzz_1e21_V_per_m2": 0.034, "asymmetry": 0.89, "isotope": "7Li", "quadrupole_coupling_size_MHz": 0.032, "highest_NQR_line_MHz": 0.018}, "Np": {"Vzz_1e21_V_per_m2": 14.5, "asymmetry": 0.48, "Vzz_axis": "at 32° to its shortest bond (to O)"}, "O1": {"Vzz_1e21_V_per_m2": 3.07, "asymmetry": 0.06, "isotope": "17O", "quadrupole_coupling_size_MHz": 1.9, "highest_NQR_line_MHz": 0.569}, "O2": {"Vzz_1e21_V_per_m2": 3.0, "asymmetry": 0.14, "isotope": "17O", "quadrupole_coupling_size_MHz": 1.86, "highest_NQR_line_MHz": 0.555}}}, "structure": {"cell": {"a": 5.406, "b": 9.414, "c": 5.632, "beta": 108.13}, "sites": [["Na", "2a", 0, 0, 0], ["Na", "4g", 0, 0.3195, 0], ["Li", "4h", 0, 0.1681, 0.5], ["Np", "2d", 0, 0.5, 0.5], ["O", "4i", 0.2663, 0, 0.7142], ["O", "8j", 0.2263, 0.3458, 0.7125]], "relaxed_in": "r²SCAN", "starting_structure": "a calculated one from the Alexandria database"}, "ground_state": {"method": "r²SCAN", "program": "dft", "energy_above_hull_meV_per_atom": 8, "magnetic_order": "none"}, "notes_on_the_results": {"notes": ["Where the asymmetry is near 1, Vzz's sign and axis say little."]}, "run_times": {"this_property": ["r²SCAN single point with electric field gradients (12 atoms, 288 k-points, 800 eV cutoff): 64 s on 4 vCPUs (Intel Xeon)."]}}